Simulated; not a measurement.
{"formula": "Ru2VSi", "space_group": "Fm-3m", "property": "relaxed structure and ground state", "method": {"name": "PBE", "program": "VASP 6.6.1", "in_general": "The crystal is relaxed with density functional theory in VASP, a plane-wave PAW code, using PBE, a GGA functional, with spin. DFT starts from a learned potential's guess (PET-MAD or PET-OMat) where that lies near the starting structure, and from the starting structure too where the guess goes far. A few collinear magnetic orders are tried wherever a moment survives, and the relaxation keeps the starting symmetry unless such an order lowers it. All this is at 0 K, for perfectly ordered crystals, without zero-point energy, spin–orbit coupling, a Hubbard U or long-range dispersion forces. VASP gives the energies, forces and stresses, and our own optimiser moves the atoms and the cell, with the stress corrected for the finite cutoff."}, "values": {"volume_Å3_per_atom": 13.05, "density_g_per_cm3": 8.95, "formation_energy_eV_per_atom": -0.554, "band_gap_eV": 0.0, "magnetic_order": "antiferromagnetic", "net_spin_moment_μB_per_formula_unit": 0.0, "largest_atomic_spin_moment_μB": 0.81}, "structure": {"cell": {"a": 5.932}, "sites": [["Ru", "8c", 0.25, 0.25, 0.25], ["V", "4a", 0, 0, 0], ["Si", "4b", 0.5, 0.5, 0.5]], "relaxed_in": "PBE", "starting_structure": "a calculated one from the Materials Project", "before_relaxation": {"space_group": "Fm-3m", "cell": {"a": 5.907}, "sites": [["Ru", "8c", 0.25, 0.25, 0.25], ["V", "4a", 0, 0, 0], ["Si", "4b", 0.5, 0.5, 0.5]]}}, "notes_on_the_results": {"notes": ["Relaxed Ru₂VSi: space group Fm-3m, 4 atoms in the primitive cell, 13.05 Å³ per atom, 8.95 g/cm³", "Neighbours: Ru has 4 Si at 2.57 Å, 4 V at 2.57 Å and 6 Ru at 2.97 Å. V has 8 Ru at 2.57 Å and 6 Si at 2.97 Å. Si has 8 Ru at 2.57 Å and 6 V at 2.97 Å.", "Formation energy: −0.554 eV per atom, from hcp Ru (space group P6_3/mmc), bcc V (space group Im-3m) and Si (space group Fd-3m).", "Magnetism: antiferromagnetic, with no net moment. Spins are opposed in 2/3 of the V–V pairs at 4.19 Å and in none at 5.93 Å. The spins form alternating (100) layers, 3.0 Å apart. The moments within atomic spheres, whose radii are about 0.4 of each atom's shortest bond and so grow with it, are V ±0.81 μB.", "This is the lowest state found from five collinear starts. On the structure relaxed from parallel spins, rougher runs with fewer k-points give the states these energies in meV per V, by the share of V–V pairs that are opposed: this order (2/3 at 4.20 Å and none at 5.93 Å), −12.3; parallel, 0; half at 4.20 Å and all at 5.93 Å, +0.8; 2/3 at 4.20 Å and 1/3 at 5.93 Å, +2.8. With each relaxed and with the full k-points, this state lies 10.4 meV per V below parallel spins. The list leaves out the state without moments, which lies at +59.", "Band gap (PBE): none, so it is a metal. The density of states at the Fermi level, averaged over about 0.1 eV, is 0.59 per eV per atom."]}, "run_times": {"this_calculation": ["The learned potential PET-OMat, first guess at the structure, which DFT may not use (4 atoms): 7 s on 4 vCPUs (Intel Xeon).", "VASP, PBE single point, 8 runs: from 9 s (4 atoms, 432 k-points, light settings) to 5.2 min (8 atoms, 1,372 k-points, spin-polarised) on 16 vCPUs, summing to 9.1 min.", "VASP, PBE single point (16 atoms, 128 k-points, spin-polarised, light settings): 2.0 min on 32 vCPUs (Intel Xeon).", "The learned potential PET-OMat, finite-difference Hessian to precondition DFT's relaxation, 3 runs: from 11 s (4 atoms) to 19 s (8 atoms) on 4 vCPUs (Intel Xeon), summing to 42 s.", "VASP, PBE relaxation, 4 runs (spin-polarised): from 32 s (4 atoms, 7×7×7 k-mesh, 2 steps) to 10 min (8 atoms, 1,372 k-points, 3 steps) on 16 vCPUs, summing to 14 min.", "VASP, PBE single point with band energies (8 atoms, 1,372 k-points, bands at 123 k-points, spin-polarised): 4.5 min on 16 vCPUs (Intel Xeon).", "Together these used 8.4 vCPU-hours."]}}